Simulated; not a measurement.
{"formula": "BaRhCuZn", "space_group": "R3m", "property": "optical response and colour of a metal", "method": {"name": "r²SCAN", "program": "dft", "known_error": "In our tests on 21 metals, its reflectance near 633 nm missed the measured one by 4 percentage points in the median, but by 19 to 28 in copper, TiN and AuAl₂, and in an earlier test by 38 in VN."}, "notes": ["The spectrum is that of independent particles, without local fields or spin–orbit coupling. The free electrons' damping isn't calculated, but taken as 0.1 eV. The transitions between bands are smeared by 0.1 eV, and their lifetimes, which would smooth peaks and dips, are left out.", "A reflectance is a flat surface's at normal incidence, and the colour is that of its mirror reflection in daylight. They and ε are means over polarisations. The film is free-standing and has that mean ε, and the sunlight is AM1.5G. The sphere is far smaller than the wavelength, and a value for a range is a mean over photon energy. The dip is the lowest clear local minimum from 390 to 750 nm, and its place is only rough.", "r²SCAN puts the filled d bands of Cu too high, so any transitions from them begin too low, in a true metal by some tenths of an eV.", "The lowest plasmon is taken as the first energy at which ε₁ rises through zero with an ε₂ under 2, or under 5 if that zero is sharp. The strongest peak of energy loss can lie far higher. Over 8 eV ε₁ often grazes zero, so the plasmon can be many eV wide, and another zero could have counted. Its energy hasn't been tested against measurement."], "structure": {"cell": {"a": 4.357, "c": 16.468}, "sites": [["Ba", "3a", 0, 0, 0], ["Rh", "3a", 0, 0, 0.1861], ["Cu", "3a", 0, 0, 0.8163], ["Zn", "3a", 0, 0, 0.5056]], "relaxed_in": "r²SCAN", "starting_structure": "a calculated one from the Alexandria database"}, "values": {"unscreened_plasma_energy_of_free_electrons_eV": 4.42, "least_unscreened_plasma_energy_over_polarisations_eV": 2.79, "polarisation_of_plasmon_and_onset": "across c", "lowest_plasmon_eV": 8.05, "interband_onset_eV": null, "reflectance_percent": {"450 nm": 52, "550 nm": 56, "633 nm": 52, "650 nm": 52}, "permittivity_at_633_nm": {"ε1": -2.1, "ε2": 15}, "dip_in_reflectance": {"wavelength_nm": 410, "reflectance_percent": 44}, "interband_ε2": {"0.5 eV": 41, "0.75 eV": 26, "1 eV": 17, "1.25 eV": 16, "1.5 eV": 15, "2 eV": 15, "3 eV": 7.2, "5 eV": 3.0}, "plasmonic_quality_−ε1/ε2_at_633_nm": 0.13, "colour_CIELAB": {"L*": 79, "a*": -4, "b*": 3, "C*": 5}, "sunlight_absorbed_by_an_opaque_piece_percent": 44, "daylight_through_a_10_nm_film_percent": 32, "width_of_hyperbolic_range_eV": 0.0, "absorption_of_a_small_sphere_in_water_um2_per_um3": {"400 to 700 nm": 22, "700 to 1350 nm": 6.2}, "mean_interband_ε2_from_800_to_2500_nm": 22}, "ground_state": {"method": "r²SCAN", "program": "dft", "energy_above_hull_meV_per_atom": 13, "magnetic_order": "none"}, "notes_on_the_results": {"notes": ["The free electrons' plasma energy is 4.42 eV (5.0 across c and 2.8 along c). The plasmon is given for light polarised across c, where the crystal conducts best. That polarisation's ε₁ first rises through zero at 6.04 eV, but with an ε₂ of 2.0 that is too damped to count as a plasmon. With such a loss a zero counts only if its width is under a fifth of its energy, and this one's width is 2.53 eV. The lowest zero that is sharp, or has little loss, is the plasmon at 8.05 eV.", "Up to 8 eV, the mean ε₂ of the transitions between bands has a local peak of 3.6 at 6.9 eV. For light polarised across c, the ε₂ of the transitions between bands is already over 1 at 0.3 eV, the lowest energy that is looked at, so no onset is given. A clear window, in which it stays under 1 just above the plasmon, is looked for only where the plasmon lies under 5 eV.", "At 633 nm, by axis, ε is −5.3 + 17i across c and 4.4 + 12i along c. Depending on the polarisation, it reflects 58% across c and 40% along c, a contrast of 19 points by the unrounded values.", "Between 0.5 and 5 eV, a small sphere of it in water absorbs with its most prominent peak at 4.68 eV, where its cross-section for each volume is 133 μm² per μm³ and ε is −2.3 + 2.5i for the polarisation that absorbs most. The sphere's plasmon needs ε₁ near −3.5 and a small ε₂.", "From 0.80 eV to 4.38 eV, ε₁ is negative for one polarisation and positive for another, and that is the widest of several such stretches. But to count as hyperbolic it has to be larger in size than ε₂ in both, and no such range is 0.05 eV wide. Within that stretch it comes nearest at 1.05 eV, where ε is −18 + 23i across c and 5.7 + 7.7i along c."]}, "run_times": {"this_property": ["r²SCAN single point with independent-particle optics (4 atoms, 700 k-points, 175-point k-mesh for the optics, 67 bands, k·p interpolation between the k-points): 35 s on 4 vCPUs (AMD EPYC)."]}}